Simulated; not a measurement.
{"formula": "Li4(BH4)(NH2)3", "space_group": "I2_13", "property": "large polarons", "method": {"name": "r²SCAN, by Fröhlich's model and Feynman's solution of it, from the band masses, the Born charges and the vibrations at Γ", "program": "dft", "known_error": "In our tests on six simple semiconductors and halides, the electrons' coupling lay within 20% of the value that follows from measurements in five (listed by Devreese, arXiv:cond-mat/0004497) and was half of it in CuCl (whose measured phonon we took from memory), and holes, edges of d or f bands and compounds of Pb, Bi or Po weren't tested."}, "notes": ["Masses are in electron masses, at the polar phonons' energy from each band edge, and α is the Fröhlich coupling. The model leaves out short-range forces, which can trap a carrier whatever its α.", "The remaining notes are on the crystal's structure and ground state.", "The gap in r²SCAN is typically 20 to 30% too narrow, by our tests."], "caution": "Some of these results are doubtful; see the notes after them.", "values": {"electron_frohlich_coupling": 2.6, "electron_polaron_binding_meV": 171, "electron_polaron_mass_m_e": 1.1, "hole_frohlich_coupling": 8.81, "hole_polaron_binding_meV": null, "hole_polaron_mass_m_e": null, "mean_longitudinal_polar_phonon_meV": 63}, "structure": {"cell": {"a": 10.472}, "sites": [["Li", "8a", 0.267, 0.267, 0.267], ["Li", "12b", 0.7304, 0, 0.25], ["Li", "12b", 0.9676, 0, 0.25], ["B", "8a", 0.1385, 0.1385, 0.1385], ["N", "24c", 0.1104, 0.3675, 0.8475], ["H", "8a", 0.0713, 0.0713, 0.0713], ["H", "24c", 0.0547, 0.4468, 0.8568], ["H", "24c", 0.0721, 0.3346, 0.3689], ["H", "24c", 0.1056, 0.1324, 0.2501]], "relaxed_in": "r²SCAN", "starting_structure": "a measured one from the Crystallography Open Database"}, "ground_state": {"method": "r²SCAN", "program": "dft", "energy_above_hull_meV_per_atom": 5, "magnetic_order": "none"}, "notes_on_the_results": {"notes": ["ε∞ is 2.54 and ε₀ is 5.69, and 1/ε∞ − 1/ε₀, as a mean over directions, is 0.218. The longitudinal polar modes that screen most lie between 26 and 85 meV. One mean stands for them only roughly.", "Electrons, at Γ: the conductivity mass is 0.63, and α uses ⟨√m⟩² = 0.63. Summed over the polar modes, α is 2.60, and with a mean phonon of 63 meV the length √(ħ/2mω) is 9.8 Å. The polaron is bound by 171 meV, and its mass is 1.1.", "Holes, at H: the conductivity mass is 7.5, and α uses ⟨√m⟩² = 7.2, over 2 bands. Summed over the polar modes, α is 8.81, and with a mean phonon of 63 meV the length √(ħ/2mω) is 2.9 Å. The polaron is bound by 706 meV, and its mass is 470. The bands' mixing, which is left out, would make the polaron heavier. By direction and band, the masses run from about 4.3 to 14 or more, so one mass stands for them only roughly. The polaron's binding and mass count as no value, since so strongly coupled a carrier may well trap itself and hop, which a large polaron's model doesn't describe.", "The remaining notes are on the crystal's structure and ground state.", "Its volume ends 6% smaller than in the measured structure from which it began, which is beyond the usual error."]}, "run_times": {"this_property": ["r²SCAN DFPT Γ-point phonons, permittivity and Born charges with their ground state (72 atoms, 3×3×3 k-mesh, further k-points of its own for the field's response): 2.5 min on 16 vCPUs (AMD EPYC).", "r²SCAN single point with band energies, 2 runs (72 atoms, 3×3×3 k-mesh, bands at 56 k-points): 29 to 30 s each on 16 vCPUs (AMD EPYC).", "Together these used 55 vCPU-minutes."]}}